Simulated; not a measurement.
{"formula": "Mn2Ge", "space_group": "P6_3/mmc", "property": "dilute substitutional solute", "of": {"solute": "B", "on_the_site_of": "Ge"}, "method": {"name": "r²SCAN supercell, relaxed in a fixed cell and corrected for its strain", "program": "dft", "known_error": "In pure non-magnetic metals, plain r²SCAN missed 22 measured heats of solution by 0.13 eV on average and up to 0.5, 32 changes of volume by 0.6 Å³ and up to 3.8, with transition metals' the worst, and 18 bindings with a vacancy by 0.07 eV and up to 0.2, and all three heats at saturation were 0.3 to 0.7 eV too high; no compound was checked; no magnet was checked in this functional."}, "notes": ["One atom of B took the place of one of Ge in an antiferromagnetic supercell of 72 atoms that repeats every 10.2 Å, and the atoms were relaxed in the fixed cell. Each of two unlike sites was calculated.", "The remaining notes are on the crystal's structure and ground state.", "A real form can lie above another if it is made at high pressure or temperature. DFT can also misrank two forms, as r²SCAN puts rutile above anatase, and hcp Co above bcc.", "A non-collinear magnetic order, of which none was calculated, may be lower.", "r²SCAN can give a metal moments that are too large, or that the real one lacks, and can choose the wrong order.", "r²SCAN's large moments on Mn made several metals' volumes over 5% too large in our tests."], "caution": "Some of these results are doubtful; see the notes after them.", "values": {"replaces": "Ge", "heat_of_solution_from_its_element_eV": 0.41, "chemical_potential_of_the_replaced_atom_for_that_heat_from_its_element_eV": -0.36, "heat_of_solution_at_saturation_eV": 1.26, "change_of_volume_Å3_per_solute_atom": -9.8, "solute_moment_μB": 0.1}, "structure": {"cell": {"a": 4.326, "c": 5.338}, "sites": [["Mn", "2a", 0, 0, 0], ["Mn", "2c", "1/3", "2/3", 0.25], ["Ge", "2d", "1/3", "2/3", 0.75]], "relaxed_in": "r²SCAN", "starting_structure": "a calculated one from the Materials Project"}, "ground_state": {"method": "r²SCAN", "program": "dft", "energy_above_hull_meV_per_atom": 29, "magnetic_order": "antiferromagnetic"}, "notes_on_the_results": {"notes": ["Its heat of solution on Ge is 0.41 eV, counted from α-rhombohedral B (space group R-3m). By these energies the host lies above a mixture of other phases, and so can't grow in equilibrium. The conditions that those would set stand in for its growth, with a chemical potential, counted from the element at 0 K, of −0.36 eV for Ge. The heat would be 0.44 eV on Ge. At saturation the heat on Ge is 1.26 eV, with chemical potentials, counted from the elements at 0 K, of −0.85 eV for B and −0.36 eV for Ge, in equilibrium with solid Mn₅Ge₃ from the Materials Project, solid Mn₅Ge₂ from the Materials Project and solid MnB from the Materials Project. The higher the heat at saturation, the less dissolves there. The other elements' sites weren't calculated, and may be cheaper. The host lies 29 meV per atom above its competing phases of other formulas, and is taken as level with them for the chemical potentials, which is a convention: setting them by the host and some of those phases could move a heat by many times that much.", "With the B on Ge, relaxing moves the nearest atoms: 11 Mn by between 0.79 Å inwards and 0.14 Å outwards. The B ends 0.49 Å off the site, and as nearest neighbours has 11 Mn at 2.11 to 3.25 Å. By the cell's stress and the host's bulk modulus, each atom of B would shrink the crystal by 9.8 Å³, or 68% of a mean atom's volume. For the fixed cell's strain, 0.02 eV has been taken off its energy there. For a large misfit, larger cells changed the heats by up to 0.2 eV in our three tests, and may change them by more. The B has a moment of 0.12 μB. A real solute's may fluctuate or be screened, which this calculation can't show, and its size and heat depend on it. The cell has a net moment of 0.19 μB, along the solute's.", "On Ge the B would change the volume by −11.8 Å³, has a moment of 0.17 μB, and has 11 Mn at 2.12 to 3.33 Å.", "No site between the atoms was calculated, and B usually prefers one in a metal. Each cell was relaxed again after the B had been pushed 0.3 Å off its place, so that no symmetry could hold it. That gained no more than 0.02 eV. A lower form may still have been missed. Zero-point motion and the entropy of vibrations are left out.", "The remaining notes are on the crystal's structure and ground state.", "Another structure of this formula, one built by analogy with a form of Ni₂Ge, in space group Pnma, lies 15 meV per atom below the crystal.", "In its magnetic order, a distortion strains the crystal by up to 0.6% and shifts atoms by up to 0.03 Å, which is averaged out in the structure that is given."]}, "run_times": {"this_property": ["Choice of a supercell: 2 s on 16 vCPUs (AMD EPYC).", "r²SCAN single point (12 atoms, 1,080 k-points, spin-polarised): 52 s on 16 vCPUs (AMD EPYC).", "r²SCAN single point, 4 runs (spin-polarised): from 46 s (12 atoms, 1,080 k-points) to 8.9 min (72 atoms, 180 k-points) on 16 vCPUs (AMD EPYC), summing to 19 min.", "r²SCAN relaxation in a fixed cell, 6 runs (72 atoms, 18 k-points, spin-polarised): from 2.3 min (5 steps) to 6.6 min (12 steps) on 16 vCPUs (AMD EPYC), summing to 27 min.", "Together these used 13 vCPU-hours.", "Its runs, timed or not, include those on the perfect crystal, but not any shared ones behind its elements' energies and its competing phases."]}}